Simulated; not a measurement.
{"formula": "Cs3Y2Br9", "space_group": "R-3c", "property": "large polarons", "method": {"name": "r²SCAN+rVV10, by Fröhlich's model and Feynman's solution of it, from the band masses, the Born charges and the vibrations at Γ, with the response to a field in r²SCAN", "program": "dft", "known_error": "In our tests on six simple semiconductors and halides, the electrons' coupling lay within 20% of the value that follows from measurements in five (listed by Devreese, arXiv:cond-mat/0004497) and was half of it in CuCl (whose measured phonon we took from memory), and holes, edges of d or f bands and compounds of Pb, Bi or Po weren't tested."}, "notes": ["Spin–orbit coupling is left out. Where an edge is made of the levels of Br, other than s levels, it can change that carrier's mass severalfold, and the other values change with the mass.", "Masses are in electron masses, at the polar phonons' energy from each band edge, and α is the Fröhlich coupling. The model leaves out short-range forces, which can trap a carrier whatever its α.", "The remaining notes are on the crystal's structure and ground state.", "The gap of a halide in r²SCAN+rVV10 is typically 25 to 35% too narrow, by our tests."], "caution": "Some of these results are doubtful; see the notes after them.", "structure": {"cell": {"a": 13.521, "c": 19.125}, "sites": [["Cs", "18e", 0.3379, 0, 0.25], ["Y", "12c", 0, 0, 0.149], ["Br", "18e", 0.8408, 0, 0.25], ["Br", "36f", 0.0064, 0.1805, 0.4157]], "relaxed_in": "r²SCAN+rVV10", "starting_structure": "a measured one from the Crystallography Open Database"}, "values": {"electron_frohlich_coupling": 9.96, "electron_polaron_binding_meV": null, "electron_polaron_mass_m_e": null, "hole_frohlich_coupling": 6.61, "hole_polaron_binding_meV": null, "hole_polaron_mass_m_e": null, "mean_longitudinal_polar_phonon_meV": 15}, "ground_state": {"method": "r²SCAN+rVV10", "program": "dft", "energy_above_hull_meV_per_atom": 0, "magnetic_order": "none"}, "notes_on_the_results": {"notes": ["ε∞ is 3.12 and ε₀ is 6.90, and 1/ε∞ − 1/ε₀, as a mean over directions, is 0.175. The longitudinal polar modes that screen most lie between 8 and 30 meV. One mean stands for them only roughly.", "Electrons, at Γ: the conductivity mass is 2.7, and α uses ⟨√m⟩² = 3.1. Summed over the polar modes, α is 9.96, and with a mean phonon of 14 meV the length √(ħ/2mω) is 9.2 Å. The polaron is bound by 193 meV, and its mass is 660. With the band's anisotropy, the coupling is taken to add to the polaron's mass as α = 11.67 would in a round band. By direction and band, the masses run from about 1.4 to 5.5 or more, so one mass stands for them only roughly. The polaron's binding and mass count as no value, since so strongly coupled a carrier may well trap itself and hop, which a large polaron's model doesn't describe.", "Holes, at Γ: the conductivity mass is 1.4, and α uses ⟨√m⟩² = 1.4. Summed over the polar modes, α is 6.61, and with a mean phonon of 15 meV the length √(ħ/2mω) is 13.7 Å. The polaron is bound by 110 meV, and its mass is 17. The polaron's binding and mass count as no value, since so strongly coupled a carrier may well trap itself and hop, which a large polaron's model doesn't describe."]}, "run_times": {"this_property": ["r²SCAN+rVV10 finite-difference Γ-point phonons with their ground state (28 atoms, 3×3×3 k-mesh): 3.1 min on 16 vCPUs (AMD EPYC).", "r²SCAN DFPT permittivity and Born charges with their ground state (28 atoms, 3×3×3 k-mesh, further k-points of its own for the field's response): 33 s on 16 vCPUs (AMD EPYC).", "r²SCAN+rVV10 single point with band energies (28 atoms, 3×3×3 k-mesh, bands at 56 k-points): 30 s on 16 vCPUs (AMD EPYC).", "Together these used 66 vCPU-minutes."]}}